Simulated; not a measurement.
{"formula": "Ti3Zn3N", "space_group": "Fd-3m", "property": "surface energy and work function", "of": {"face": "(1 1 1)", "terminations": ["N (out of Zn3N), with Zn at 0.83 Å beneath it as cut", "3 Zn (out of Zn3N), with Zn at 0.83 Å beneath it as cut"]}, "method": {"name": "r²SCAN on a slab", "program": "dft", "known_error": "In our r²SCAN tests on four faces of Fe and Ni, work functions were 0.25 to 1.0 eV too low, and Fe's mean surface energy matched measurement; other magnets' are untested."}, "notes": ["Those differ slightly, which adds to the error of any difference between the runs, and can by itself fail a check.", "The slab was started in the crystal's magnetic order, and no other was tried at the face.", "The surface stress is rough: in our test on one face of a metal, it went from 0.8 to 1.9 N/m with the mesh and the thickness.", "The cut shares one plane's atoms unevenly between the two sides, and a face that ends in a whole plane can have very different values.", "The cut breaks 26.7 Ti–Zn (3.00 to 3.01 Å), 26.7 Zn–Zn (2.47 to 2.71 Å), 10.7 Ti–Ti (3.06 Å) and 5.3 Ti–N (2.11 Å) bonds per nm², for the two new faces together.", "The slab's two sides differ, so its energy and stress are their means, and any pair of numbers is in the order of the terminations.", "The slab is bare and stoichiometric. A learned potential (PET-OMat) chose its cut and starting positions, from which r²SCAN relaxed it, with its middle held. A reconstruction may have been missed, and no other thickness was tried."], "caution": "The crystal's structure or ground state is in some doubt; see the notes after the results.", "structure": {"origin_choice": 2, "cell": {"a": 11.4}, "sites": [["Ti", "48f", 0.4445, 0.125, 0.125], ["Zn", "16c", 0, 0, 0], ["Zn", "32e", 0.2089, 0.2089, 0.2089], ["N", "16d", 0.5, 0.5, 0.5]], "relaxed_in": "r²SCAN", "starting_structure": "a calculated one from the Materials Project", "slab": {"atoms": 56, "thickness_A": 13.2, "surface_cell": {"a": 8.06, "b": 8.06, "gamma": 120.0}}}, "values": {"mean_surface_energy_J_per_m2": 1.97, "work_function_eV": [4.2, 4.31], "mean_tensile_surface_stress_averaged_over_directions_N_per_m": 0.6, "outer_atoms_move_out_from_slab_middle_A": [{"N": -0.4}, {"Zn": -0.06}]}, "ground_state": {"method": "r²SCAN", "program": "dft", "energy_above_hull_meV_per_atom": 0, "magnetic_order": "antiferromagnetic", "kind_of_order_is_decided_in_this_method": false}, "notes_on_the_results": {"notes": ["Another cut of this face gives 1.93 J/m², as the mean of its two sides.", "The remaining notes are on the crystal's structure and ground state.", "The magnetic order is undecided, since the lowest states are too close to rank with confidence. DFT often gives a metal weak moments that the real one lacks, so this one's may not be real."]}, "run_times": {"this_property": ["The learned potential PET-OMat, first guess at the structure, which DFT may not use (28 atoms): 9 s on 4 vCPUs (Intel Xeon).", "The learned potential PET-OMat, screening and relaxations of candidate slabs, 4 runs: from 48 s (at most 96 atoms, 1 face) to 2.0 min (at most 127 atoms, 1 face) on 16 vCPUs, summing to 6.0 min.", "r²SCAN relaxation in a fixed cell, 4 runs (spin-polarised, cell with vacuum): from 2.6 min (56 atoms, 25 k-points, 5 steps) to 12 min (84 atoms, 20 k-points, 6 steps) on 16 vCPUs (AMD EPYC), summing to 28 min.", "r²SCAN single point, 7 runs (spin-polarised): from 2.3 min (56 atoms, 49 k-points, cell with vacuum) to 10 min (28 atoms, 588 k-points) on 16 vCPUs (AMD EPYC), summing to 45 min.", "r²SCAN relaxation in a fixed cell, with its SCF unconverged, 5 runs (spin-polarised, cell with vacuum): from 31 min (56 atoms, 25 k-points) to 6.9 h (84 atoms, 20 k-points, 3 steps) on 16 vCPUs (AMD EPYC), summing to 16 h.", "r²SCAN relaxation in a fixed cell (56 atoms, 25 k-points, spin-polarised, cell with vacuum, 7 steps): 97 min on 32 vCPUs (AMD EPYC).", "r²SCAN single point (28 atoms, 595 k-points, spin-polarised): 98 min on 16 vCPUs (AMD EPYC).", "r²SCAN relaxation in a fixed cell, out of memory, 2 runs (84 atoms, 20 k-points, spin-polarised, cell with vacuum): 3 to 5 s each on 32 vCPUs (AMD EPYC).", "Together these used 359 vCPU-hours.", "These runs were for 7 cuts of its faces together."]}}